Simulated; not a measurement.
{"material": "AlN with Be on 12.5% of the cation sites and Ti on 12.5% of the cation sites, stress-free", "series": ["AlN with 6 X on cation sites and 6 Ti on cation sites, in a cell of 48 formula units, stress-free: the element X changes", "AlN with n Be on cation sites and n Ti on cation sites, in a cell of 48 formula units, stress-free: the number n changes", "AlN with 6 Be on cation sites and 6 X on cation sites, in a cell of 48 formula units, stress-free: the element X changes"], "method": "Plane-wave PAW DFT in our DFT code, with static nuclei, in a neutral periodic cell of 48 formula units, Al36Be6Ti6N48. Structures were searched with the learned potential PET-MAD, which also proposed the steps, and relaxed on r²SCAN+rVV10's forces at the k-point (¼, ¼, ¼). Values in r²SCAN, PBEsol and LDA are each relaxed again in that functional, on its own lattice, and HSE06's are single points on the r²SCAN+rVV10 structures. Energies, gaps and charges are taken on four k-points that include Γ, after a search for lower electronic states, which also tries spin in the main method, and in the others if the gap is narrow. A gap is between the last filled and the first empty level there, a defect's included. The smooth cutoff is centred at 570 eV, or 510 eV in HSE06. The cell's size and c/a are free, and it keeps its hexagonal or cubic shape. The cations are in one fixed quasi-random arrangement. Coordinations are Hoppe's effective ones, with their weighted bond lengths. The layered structure is the wurtzite's own cell, relaxed with each column's mean buckling held at zero, so it needn't be a minimum. Rock salt and zinc blende have a quasi-random arrangement of their own. Two cells' levels are lined up by the mean electrostatic potential at their N atoms. There is no vibrational, surface or interface energy.", "known_errors": ["The checks against measurements give mean differences, for r²SCAN+rVV10 unless another method is named. Our marks were set beforehand. A value's is in brackets, and changes between compositions or stresses have to be within 50% of their size, with 80% going the right way.", "The lattice constant a, against AlScN and GaScN films: 0.8% off on 13 values (mark 1%); the changes are 31% off; 9 of 9 go the right way. This met our marks.", "The ratio c/a, against AlScN, AlBN, GaScN and ZnMgO films: 0.9% off on 20 values (mark 1.5%); the changes are 33% off; 12 of 12 go the right way. This met our marks.", "The HSE06 gap, against AlScN, AlBN, AlYN and ZnMgO films: 12% off on 13 values (mark 10%); the changes are 39% off; 7 of 8 go the right way. This missed our marks.", "The dopant's share past which rock salt is lower than wurtzite, against where it first appears in films: 33% off on 4 values (mark 25%). This missed our marks. It's 49% against 35 to 40% in AlScN, 37% against 58% in ZnMgO, and 19% against 30% in AlCrN.", "Other dopants weren't checked, nor the effects of vacancies or strain.", "VASP's r²SCAN+rVV10 differs by 1% on 7 energies (of 339 meV per formula unit on average).", "In undoped crystals, on 33 energies (of 350 meV per formula unit on average), the differences from the RPA are 3% for r²SCAN+rVV10, 5% for r²SCAN, 9% for PBEsol, 6% for LDA and 4% for HSE06.", "A doped cell's stress-free phases are searched twice, the second time harder. So a lower form may remain.", "Another quasi-random arrangement of the dopants changed 36 energies between phases by 5% on average, and 27 meV per formula unit at most."], "energy_over_the_wurtzite_phase_meV_per_formula_unit": {"layered hexagonal (held flat)": {"r²SCAN+rVV10": 146.7, "r²SCAN": 155.7, "PBEsol": 114.3, "LDA": 109.2, "HSE06": 146.0, "methods_agree_on_the_sign": "yes"}, "rock salt": {"r²SCAN+rVV10": 227.6, "r²SCAN": 266.5, "PBEsol": 144.4, "LDA": 127.1, "HSE06": 223.9, "methods_agree_on_the_sign": "yes"}, "zinc blende": {"r²SCAN+rVV10": 30.8, "r²SCAN": 30.7, "PBEsol": 28.9, "LDA": 30.0, "HSE06": 34.9, "methods_agree_on_the_sign": "yes"}}, "lowest_of_these": {"r²SCAN+rVV10": "wurtzite", "r²SCAN": "wurtzite", "PBEsol": "wurtzite", "LDA": "wurtzite", "HSE06": "wurtzite"}, "changes": {"from": "AlN, stress-free", "the layered hexagonal (held flat) phase's energy over the wurtzite phase's, in meV per formula unit": {"r²SCAN+rVV10": -70.7, "r²SCAN": -71.7, "PBEsol": -70.4, "LDA": -72.0, "HSE06": -69.9, "methods_agree_on_the_sign": "yes"}, "the rock salt phase's energy over the wurtzite phase's, in meV per formula unit": {"r²SCAN+rVV10": -73.3, "r²SCAN": -75.7, "PBEsol": -64.3, "LDA": -66.9, "HSE06": -66.5, "methods_agree_on_the_sign": "yes"}, "the zinc blende phase's energy over the wurtzite phase's, in meV per formula unit": {"r²SCAN+rVV10": -17.1, "r²SCAN": -17.6, "PBEsol": -15.6, "LDA": -15.1, "HSE06": -17.4, "methods_agree_on_the_sign": "yes"}, "the wurtzite phase's gap, in eV": {"r²SCAN+rVV10": -2.86, "r²SCAN": -2.86, "PBEsol": -2.37, "LDA": -2.71, "HSE06": -2.72, "methods_agree_on_the_sign": "yes"}, "the wurtzite phase's last filled and first empty levels, in eV": {"HSE06": [0.74, -1.98]}}, "phases": {"wurtzite": {"search": "PET-MAD relaxed 51 starts, of which 51 kept this phase, and r²SCAN+rVV10 refined 2.", "r²SCAN+rVV10": {"a_A": 3.111, "c_A": 4.895, "c_over_a": 1.574, "mean_u": 0.3862, "least_and_most_buckling_of_a_column_A": [0.49, 0.7], "volume_per_cation_site_A3": 20.51, "by_element": {"Al": {"coordination": 4.0, "bond_A": 1.885, "bader_charge_e": 2.5}, "Ti": {"coordination": 3.9, "bond_A": 1.914, "bader_charge_e": 2.04}, "Be": {"coordination": 3.9, "bond_A": 1.815, "bader_charge_e": 1.73}, "N": {"coordination": 4.0, "bond_A": 1.882, "bader_charge_e": -2.35}}}, "r²SCAN": {"a_A": 3.114, "c_A": 4.904}, "PBEsol": {"a_A": 3.117, "c_A": 4.892}, "LDA": {"a_A": 3.094, "c_A": 4.847}, "gap_eV": {"r²SCAN+rVV10": 2.03, "r²SCAN": 2.04, "PBEsol": 1.74, "LDA": 1.71, "HSE06": 2.91}}, "layered hexagonal (held flat)": {"r²SCAN+rVV10": {"a_A": 3.27, "c_A": 4.188, "c_over_a": 1.281, "mean_u": 0.5, "least_and_most_buckling_of_a_column_A": [0.0, 0.0], "volume_per_cation_site_A3": 19.39, "by_element": {"Al": {"coordination": 4.5, "bond_A": 1.936, "bader_charge_e": 2.52}, "Ti": {"coordination": 4.6, "bond_A": 1.956, "bader_charge_e": 2.06}, "Be": {"coordination": 3.7, "bond_A": 1.848, "bader_charge_e": 1.75}, "N": {"coordination": 4.5, "bond_A": 1.93, "bader_charge_e": -2.37}}}, "r²SCAN": {"a_A": 3.273, "c_A": 4.196}, "PBEsol": {"a_A": 3.279, "c_A": 4.182}, "LDA": {"a_A": 3.255, "c_A": 4.14}, "gap_eV": {"r²SCAN+rVV10": 1.17, "r²SCAN": 1.18, "PBEsol": 0.95, "LDA": 0.91, "HSE06": 2.08}, "last_filled_and_first_empty_levels'_shifts_from_the_wurtzite_phase_eV": {"HSE06": [1.05, 0.23]}}, "rock salt": {"search": "PET-MAD relaxed 67 starts, of which 67 kept this phase, and r²SCAN+rVV10 refined 5.", "r²SCAN+rVV10": {"a_A": 4.054, "volume_per_cation_site_A3": 16.66, "by_element": {"Al": {"coordination": 5.9, "bond_A": 2.018, "bader_charge_e": 2.54}, "Ti": {"coordination": 5.6, "bond_A": 2.03, "bader_charge_e": 2.1}, "Be": {"coordination": 3.2, "bond_A": 1.793, "bader_charge_e": 1.75}, "N": {"coordination": 5.5, "bond_A": 1.997, "bader_charge_e": -2.39}}}, "r²SCAN": {"a_A": 4.06}, "PBEsol": {"a_A": 4.057}, "LDA": {"a_A": 4.023}, "gap_eV": {"r²SCAN+rVV10": 1.62, "r²SCAN": 1.64, "PBEsol": 1.25, "LDA": 1.22, "HSE06": 2.45}, "last_filled_and_first_empty_levels'_shifts_from_the_wurtzite_phase_eV": {"HSE06": [0.36, -0.09]}}, "zinc blende": {"search": "PET-MAD relaxed 51 starts, of which 51 kept this phase, and r²SCAN+rVV10 refined 2.", "r²SCAN+rVV10": {"a_A": 4.353, "volume_per_cation_site_A3": 20.62, "by_element": {"Al": {"coordination": 4.0, "bond_A": 1.888, "bader_charge_e": 2.49}, "Ti": {"coordination": 4.0, "bond_A": 1.91, "bader_charge_e": 2.02}, "Be": {"coordination": 3.8, "bond_A": 1.818, "bader_charge_e": 1.73}, "N": {"coordination": 4.0, "bond_A": 1.884, "bader_charge_e": -2.34}}}, "r²SCAN": {"a_A": 4.358}, "PBEsol": {"a_A": 4.358}, "LDA": {"a_A": 4.323}, "gap_eV": {"r²SCAN+rVV10": 2.55, "r²SCAN": 2.57, "PBEsol": 2.17, "LDA": 2.16, "HSE06": 3.35}, "last_filled_and_first_empty_levels'_shifts_from_the_wurtzite_phase_eV": {"HSE06": [-0.38, 0.07]}}}, "r²SCAN+rVV10_structure_of_the_wurtzite_phase": {"cell_A": [[9.332, 0.0, 0.0], [0.0, 10.775, 0.0], [0.0, 0.0, 9.79]], "fractional_positions": {"Al": "0.9976 0.0006 0.9991; 0.1692 0.2443 0.9962; 0.0046 0.1634 0.2523; 0.1684 0.4107 0.2510; 0.0025 0.9984 0.5019; 0.1728 0.2397 0.5076; 0.0047 0.1655 0.7502; 0.1709 0.4119 0.7506; 0.0011 0.4976 0.9964; 0.0015 0.6693 0.2549; 0.1714 0.9245 0.2539; 0.0012 0.5000 0.5054; 0.1675 0.7581 0.5109; 0.9999 0.6666 0.7474; 0.1765 0.9260 0.7455; 0.3335 0.1617 0.2499; 0.4965 0.4074 0.2493; 0.4952 0.2414 0.5155; 0.3345 0.4990 0.9890; 0.5018 0.7623 0.9874; 0.4968 0.9280 0.2492; 0.4955 0.7616 0.5091; 0.4934 0.9262 0.7547; 0.8327 0.2435 0.9964; 0.6618 0.1616 0.2481; 0.6621 0.9993 0.4994; 0.8328 0.2446 0.5032; 0.6647 0.1635 0.7501; 0.8303 0.4143 0.7523; 0.6630 0.4997 0.9891; 0.8299 0.7553 0.9960; 0.8317 0.9229 0.2484; 0.6637 0.4969 0.5099; 0.8341 0.7538 0.5039; 0.6589 0.6659 0.7507; 0.8298 0.9191 0.7549", "Ti": "0.1687 0.7561 0.9798; 0.4962 0.2415 0.9755; 0.3316 0.6681 0.2413; 0.3358 0.4996 0.5094; 0.8338 0.4137 0.2458; 0.6657 0.6690 0.2480", "Be": "0.3443 0.0021 0.0036; 0.3360 0.0050 0.5087; 0.3331 0.1613 0.7501; 0.5033 0.4108 0.7537; 0.3370 0.6718 0.7500; 0.6618 0.9965 0.0039", "N": "0.0012 0.9998 0.1926; 0.1667 0.2489 0.1911; 0.0005 0.1663 0.4436; 0.1656 0.4137 0.4447; 0.9991 0.9987 0.6941; 0.1718 0.2472 0.6969; 0.9999 0.1666 0.9430; 0.1669 0.4153 0.9437; 0.0046 0.5021 0.1936; 0.1625 0.7535 0.1872; 0.0021 0.6672 0.4467; 0.1702 0.9186 0.4451; 0.9996 0.4978 0.6959; 0.1722 0.7493 0.7044; 0.9934 0.6641 0.9424; 0.1703 0.9233 0.9416; 0.3320 0.0007 0.1835; 0.4992 0.2474 0.1839; 0.3356 0.1629 0.4410; 0.5027 0.4118 0.4422; 0.3354 0.0098 0.6854; 0.4973 0.2530 0.7078; 0.3287 0.1567 0.9390; 0.4988 0.4189 0.9367; 0.3335 0.4963 0.1906; 0.4997 0.7555 0.1886; 0.3323 0.6712 0.4388; 0.4952 0.9202 0.4407; 0.3364 0.5043 0.6971; 0.4925 0.7509 0.6988; 0.3393 0.6671 0.9446; 0.5007 0.9266 0.9469; 0.6666 0.9995 0.1883; 0.8340 0.2458 0.1931; 0.6650 0.1678 0.4422; 0.8330 0.4167 0.4417; 0.6664 0.9993 0.6897; 0.8342 0.2490 0.6943; 0.6720 0.1565 0.9435; 0.8325 0.4143 0.9486; 0.6605 0.4975 0.1895; 0.8363 0.7507 0.1933; 0.6638 0.6660 0.4436; 0.8330 0.9168 0.4411; 0.6626 0.4971 0.6988; 0.8303 0.7490 0.6947; 0.6656 0.6677 0.9466; 0.8294 0.9189 0.9466"}}, "run_times": ["one phase's search with PET-MAD, and its r²SCAN+rVV10 relaxations in our DFT code, 6 runs (96 atoms): 100 to 338 s each on 8 vCPUs (AMD EPYC, AMD EPYC 9755).", "one route's r²SCAN+rVV10 relaxations and elastic bands in our DFT code, with starts and steps from PET-MAD (96 atoms): 709 s on 8 vCPUs (AMD EPYC 9755).", "r²SCAN+rVV10 single points in our DFT code, with a search for lower electronic states and Bader charges (96 atoms): 758 s on 8 vCPUs (AMD EPYC 9755).", "the phases, bands and saddle relaxed again in r²SCAN, in our DFT code, with steps from PET-MAD (96 atoms): 389 s on 8 vCPUs (AMD EPYC 9755).", "r²SCAN single points in our DFT code, with a search for lower electronic states (96 atoms): 370 s on 8 vCPUs (AMD EPYC 9755).", "the phases, bands and saddle relaxed again in PBEsol, in our DFT code, with steps from PET-MAD (96 atoms): 365 s on 8 vCPUs (AMD EPYC 9755).", "PBEsol single points in our DFT code, with a search for lower electronic states (96 atoms): 68 s on 8 vCPUs (AMD EPYC 9755).", "the phases, bands and saddle relaxed again in LDA, in our DFT code, with steps from PET-MAD (96 atoms): 465 s on 8 vCPUs (AMD EPYC 9755).", "LDA single points in our DFT code, with a search for lower electronic states (96 atoms): 75 s on 8 vCPUs (AMD EPYC 9755).", "HSE06 single points in our DFT code, with a search for lower electronic states (96 atoms): 64 s on one H100."]}